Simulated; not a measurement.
{"what": "Modifying a surface, as before an etch: O replaced by 2 F, on bare monoclinic WO₃(001)", "coverage": "6 exchanges in the cell, which is 5.5 per nm², or 3 for each (1×1) cell of the unreconstructed face", "series": "The coverage changes, through 1, 2, 3, 4 and 6 in the cell.", "method": "Plane-wave PAW DFT in our DFT code, with a smooth cutoff centred on 570 eV, a Γ-centred 2×2 mesh, a dipole correction, and Gaussian smearing of 0.02 eV, extrapolated to zero. Slabs and gases were relaxed in r²SCAN+rVV10. RPBE, rev-vdW-DF2 and HSE06 are single points on the r²SCAN+rVV10 structures and lattice, and of those only rev-vdW-DF2 has dispersion. The cell keeps the untreated lattice, so a modified layer can be strained. Energies have no zero-point, thermal or spin–orbit terms, and none is a barrier. Each slab's energy had a search for lower electronic states, spin-polarised ones included (a lighter one in HSE06). Each gas is the lowest of a few shapes, in each functional's own lowest spin, which needn't be the measured ground state.", "starting_surface": "W₃₂O₉₆, over 108.5 Å². The slab was cut from the bulk crystal, with 4 layers of octahedra, of which the lowest 2 are held. Half of the outer W keep their upright O. Its back is bare and relaxed. The crystal's relaxed lattice is up to 2.5% from the measured one (Acta Cryst. B 25, 1420), and the slab's W planes lie 3 to 4% further apart than in that relaxed crystal.", "search": "Basin hopping with short anneals, on the learned potentials PET-MAD-XS and PET-MAD-S (1.6), which have no spin, tried 12,895 structures, with the added atoms on the surface, in its bonds and beneath it. From the lowest, 200 more were tried on another learned potential. The lowest structures with other added elements were also tried here, first on a learned potential. The surface's own atoms could move, but none was added or lost beyond the exchange, which fixes only the net composition. A structure didn't count if a molecule had come off, if two like added atoms had bonded, if one lay among the held atoms, or if it stood over 6 Å above the starting top. DFT calculated 19 of them and relaxed 19, with PET-MAD-S choosing the optimiser's steps. The lowest in this cell needn't be the real surface's form, nor one that it can reach.", "known_errors": "This surface's values haven't been checked against measurements. On elemental metals, r²SCAN+rVV10 overbound 14 measured adatoms by a mean 12% of their bonds (0.41 eV), and RPBE erred by 5%. Against nine measured enthalpies of reactions among main-group gases, the bare electronic energies were off by a mean 2% (0.16 eV) in r²SCAN+rVV10, 8% in RPBE, 5% in rev-vdW-DF2 and 2% in HSE06. Against four of tungsten's fluorides, which also lack spin–orbit coupling, r²SCAN+rVV10 overbound by a mean 7% (0.9 eV). Removal energies haven't been checked against measurements, and aren't etch rates. They can jump by several eV between coverages, with how well the hole heals. Of about 1,600 whose remaining atoms another calculation also reached, a fifth were over 10% lower with the rest in its lowest known form. RPBE's removal energies can be far below the others'. In one test each on Si, TiN and HfO₂, relaxing the slabs in RPBE at its own volume raised them by 1, 5 and 19% (up to 0.65 eV), which closed under a fifth of that difference. A second search, twice as hard and from another seed, ended over 0.05 eV a cell above or below the first in 3 of 78 plain overlayers, and in 33 of 76 rebuilt layers. Those 33 differed by a median 3% of the mean reaction energy (0.04 eV), and four by over 10%. On the same structures and one k-point, VASP differed from our DFT code by a mean 0.7% in both 173 reaction energies (0.01 eV) and 100 removal energies (0.03 eV). Lower structures can still have been missed. A rebuilt layer's shift of levels depends on the structure that its search ended in, which all the methods share. In 76 such layers a second search moved it by a mean 22% (0.24 eV) in r²SCAN+rVV10, and by up to 2 eV, with a change of sign. It moved 78 plain overlayers' shifts by a mean 4%, and seven of those by 0.05 to 0.5 eV.", "lowest_structure_in_r²SCAN+rVV10": "Back bonds broken in the cell, besides those of the atoms that were exchanged: 2. Added atoms that lie beneath a neighbour: 1. Atoms other than H, N, O, S and halogens that lie over 1.2 Å from the starting places that they best match: 1 W (up to 1.3 Å).", "reaction_energies_eV (negative is downhill)": [{"reaction": "O(surface) + 2 HF(g) → 2 F(surface) + H₂O(g)", "mean_from_the_starting_surface": {"r²SCAN+rVV10": -0.78, "RPBE": -0.18, "rev-vdW-DF2": -0.56, "HSE06": -0.41}, "methods_on_its_sign": "they agree", "mean_from_4_to_6_in_the_cell": {"r²SCAN+rVV10": -0.3, "RPBE": -0.21, "rev-vdW-DF2": -0.18, "HSE06": -0.13}}, {"reaction": "O(surface) + F₂(g) → 2 F(surface) + 1/2 O₂(g)", "mean_from_the_starting_surface": {"r²SCAN+rVV10": -3.92, "RPBE": -3.21, "rev-vdW-DF2": -3.56, "HSE06": -3.61}, "methods_on_its_sign": "they agree"}], "taking_off_an_atom": {"about": "The energy to take one atom of the surface into the gas, alone or with ligands from within 5 Å. PET-MAD-S ranked up to 12 unlike atoms that have enough within that reach, mostly with only their own and the nearest others, and DFT relaxed what the easiest of those left behind. That had no further search, so each value is an upper bound on its reaction's energy in this cell. A lone atom was taken from a modified site. Bonds and moves are net changes, since a like atom can drop into the hole. Only these products were tried.", "from_this_surface": [{"leaves_as": "WO₂F₂(g)", "its_unpaired_electrons_in_r²SCAN+rVV10": 0, "energy_eV": {"r²SCAN+rVV10": 2.14, "RPBE": -0.08, "rev-vdW-DF2": 1.57, "HSE06": 1.05}, "methods_on_the_sign": "they disagree, though the two with dispersion agree", "bonds_cut": {"W–O": 2}, "its_ligands": "It had 4 of its 4 ligands already.", "atoms_tried": 8, "largest_move_of_the_rest_Å": 1.82}]}, "the_modified_layer": {"about": "All in r²SCAN+rVV10, as means over each group. For the surface's own atoms, two numbers are the values before and after the modification. Bonds are judged by distance. A back bond joins two of the starting surface's atoms, other than H and terminal groups, and counts as broken once it's 25% longer or another atom has gone into it. ICOHP (more negative for a stronger covalent bond, and not a bond energy) and the bond order ICOBI come from our DFT code's own, still provisional projection, and compare only between bonds of the same elements. Bader's charges are left out where their basins are in doubt. Löwdin's depend on the projection, and show only trends.", "added_atoms": [{"atoms": "10 F, bonded to 1 W", "height_over_those_Å": 1.35, "Bader_charge_e": -0.6, "Löwdin_charge_e": -0.39, "F–W": {"length_Å": 1.855, "range_Å": [1.83, 1.9], "ICOHP_eV": -6.66, "ICOBI": 0.77}}, {"atoms": "1 F, bonded to 2 W, with at least one of those over 0.6 Å above it", "height_over_those_Å": 0.23, "Bader_charge_e": -0.72, "Löwdin_charge_e": -0.49, "F–W": {"length_Å": 2.156, "range_Å": [1.98, 2.33], "ICOHP_eV": -3.19, "ICOBI": 0.33}}, {"atoms": "1 F, bonded to 2 W", "height_over_those_Å": -0.39, "Bader_charge_e": -0.74, "Löwdin_charge_e": -0.52, "F–W": {"length_Å": 2.121, "range_Å": [2.08, 2.16], "ICOHP_eV": -3.09, "ICOBI": 0.3}}], "lowest_and_highest_added_atom_over_the_starting_top_Å": [-4.0, 0.09], "mean_distance_to_the_nearest_like_added_atom_Å": {"F": 2.8}, "the_surface's_atoms": [{"atoms": "4 W, bonded to 1 F of the added atoms", "rise_Å": -0.24, "Bader_charge_e": [3.13, 3.22], "change_of_Löwdin_charge_e": 0.05, "back_bonds_an_atom": {"before": 5.2, "kept": 5.0, "lost_in_the_exchange": 0.2}, "kept_back_bonds": {"to": "O", "length_Å": [1.934, 1.899], "ICOHP_eV": [-6.56, -7.06], "ICOBI": [0.826, 0.899]}}, {"atoms": "5 W, bonded to 2 F of the added atoms", "rise_Å": 0.15, "Bader_charge_e": [3.12, 3.22], "change_of_Löwdin_charge_e": 0.09, "back_bonds_an_atom": {"before": 5.0, "kept": 3.6, "broken": 0.4, "lost_in_the_exchange": 1.0}, "kept_back_bonds": {"to": "O", "length_Å": [1.899, 1.895], "ICOHP_eV": [-7.03, -7.26], "ICOBI": [0.899, 0.943]}}], "broken_back_bonds_in_the_cell": 2}, "levels_eV": {"about": "The edges are the highest filled and lowest empty levels on the mesh, from the vacuum over the top face. The whole slab's are often states of its untreated back, so the upper half's take only levels with a third or more of their weight above about the starting slab's middle, and can jump by 1 eV or more as a level crosses that share. They are a thin slab's, which may be surface states, and aren't the bulk's ionisation energy or electron affinity.", "edges": {"r²SCAN+rVV10": {"before": {"whole_slab": [-8.25, -6.91], "upper_half": [-8.25, -6.83]}, "after": {"whole_slab": [-9.22, -7.88], "upper_half": [-9.38, -7.07]}}, "HSE06": {"before": {"whole_slab": [-9.0, -6.79], "upper_half": [-9.0, -6.71]}, "after": {"whole_slab": [-10.07, -7.85], "upper_half": [-10.23, -7.0]}}}, "rise_of_the_vacuum_level_over_the_held_atoms'_potential": {"r²SCAN+rVV10": 0.95, "RPBE": 0.9, "rev-vdW-DF2": 0.89, "HSE06": 1.04}}, "other_structures": {"others_that_r²SCAN+rVV10_relaxed_to_within_0.01_to_0.2_eV_a_cell": 7, "some_with_other_sites_or_bonds (which needn't be the next lowest)": [{"r²SCAN+rVV10_energy_above_this_one_eV_a_cell": 0.45, "added_atoms": "11 F bonded to 1 W; 1 F bonded to 2 W. Broken bonds of the surface's own: 0."}]}, "structure": {"about": "Relaxed in r²SCAN+rVV10, in Cartesian Å, and without its 68 deepest atoms.", "cell": [[10.416, 0.0, 0.0], [-0.042, 10.416, 0.0], [0.0, 0.0, 35.0]], "added": ["F 7.10 6.93 17.93", "F 5.96 9.21 17.67", "F 4.24 6.47 17.52", "F 1.13 3.36 17.45", "F 6.86 3.00 17.44", "F 1.65 8.14 17.41", "F 9.73 1.24 17.22", "F 4.68 0.95 17.21", "F 10.07 5.92 17.19", "F 0.60 1.88 15.21", "F 5.16 9.83 15.18", "F 4.29 5.74 13.85"], "others": ["O 8.69 9.03 18.34", "W 7.60 8.54 17.17", "O 7.86 10.15 16.01", "O 2.71 10.24 15.95", "O 2.66 5.09 15.94", "O 5.32 4.63 15.93", "O 8.01 5.00 15.92", "O 8.62 7.61 15.92", "O 3.10 2.43 15.83", "O 0.07 9.71 15.81", "W 6.85 3.70 15.75", "W 1.72 3.65 15.74", "W 1.63 8.87 15.73", "W 4.43 6.42 15.70", "O 5.90 7.28 15.59", "W 9.22 0.85 15.45", "W 4.33 1.05 15.36", "W 9.67 6.16 15.34", "O 3.24 7.71 15.33", "O 8.29 2.39 15.32", "O 0.12 4.45 15.18", "O 5.74 2.12 15.12", "O 0.70 7.18 15.07", "O 6.88 4.00 13.79", "O 2.06 3.56 13.77", "O 1.69 9.18 13.77", "O 7.29 8.80 13.75", "O 9.38 0.52 13.69", "O 3.77 0.97 13.66", "O 9.07 6.10 13.65", "O 5.28 7.63 12.23", "W 6.71 8.83 12.16", "O 0.13 2.44 12.16", "O 2.72 7.26 12.13", "O 5.66 10.34 12.13", "O 7.93 2.07 12.11", "O 5.28 2.52 12.09", "O 0.06 7.71 12.09", "W 6.80 3.47 12.07", "W 1.52 3.60 12.07", "O 0.51 5.11 12.07", "W 1.58 8.67 12.07", "O 5.77 5.10 11.58", "O 3.10 4.72 11.57", "W 4.11 0.94 11.56", "W 9.46 0.86 11.56", "W 9.28 6.17 11.56", "O 0.52 10.28 11.55", "W 4.27 6.13 11.55", "O 7.87 7.30 11.54", "O 8.33 4.61 11.51", "O 2.70 2.12 11.51", "O 3.09 9.83 11.51", "O 8.24 9.91 11.46"]}, "run_times": ["r²SCAN+rVV10 relaxation of the starting surface in our DFT code, with other functionals' single points (128 atoms): 674 s on 16 vCPUs (AMD EPYC).", "r²SCAN+rVV10 relaxations of a gas in our DFT code, with other functionals' single points, 5 runs (2 to 5 atoms): 143 to 1,851 s each on 8 vCPUs (AMD EPYC, Intel Xeon).", "relaxations with the treatment undone, on the learned potential PET-MAD-S (1.6): 122 s on 16 vCPUs (Intel Xeon 6975P-C).", "HSE06 single points in our DFT code, from r²SCAN+rVV10's states, 2 runs (128 to 134 atoms): 51 to 97 s each on one H100.", "basin hopping on the learned potentials PET-MAD-XS and PET-MAD-S (1.6), 2 runs (134 atoms): 3,673 to 4,673 s each on 16 vCPUs (AMD EPYC).", "random changes to structures, with no calculation: 11 s on 4 vCPUs (Intel Xeon).", "relaxations with a learned potential, and not DFT, 3 runs (134 atoms): 3 to 25 s each on one shared H100.", "r²SCAN+rVV10 relaxations of a coverage's candidates in our DFT code, with other functionals' single points (134 atoms): 8,104 s on 16 vCPUs (Intel Xeon).", "r²SCAN+rVV10 relaxations of the surfaces that products leave behind, in our DFT code, with other functionals' single points (129 atoms): 1,521 s on 16 vCPUs (AMD EPYC 9755)."]}